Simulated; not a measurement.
{"property": "hyperfine couplings of a paramagnetic defect, as ESR and ENDOR would see them", "host": "zircon, ZrSiO₄", "formula": "ZrSiO4", "defect": "N on a site of O next to N on a site of O", "symbol": "N_O–N_O", "charge": 1, "spin_S": "1/2", "method": "Every coupling is calculated by DFT, and not measured, in the plane-wave PAW program VASP 6.6.1 (a patched build), with the tensors as in Szász, Hornos, Marsman and Gali (Phys. Rev. B 88, 075202). Each is under its method's name: the screened hybrid HSE06; DD-PBE0, an unscreened hybrid with a share of 1/ε∞ = 0.257 of exact exchange (with ε∞ from r²SCAN in our DFT code); the meta-GGA r²SCAN; or the GGA PBEsol. With less exact exchange a trapped carrier tends to spread further. The cell has 180 sites, on r²SCAN's lattice from our DFT code, with the Γ point alone, a cutoff of 400 eV and the PAW files N, O, Si_GW and Zr_sv_GW. The starting structure and the spin came from an earlier search over sites, shapes and spins, in r²SCAN and HSE06 in our DFT code. HSE06 relaxed it at that spin, aiming at forces under 0.05 eV/Å. Each method was then made self-consistent at that one structure and spin, from HSE06's orbitals. The contact term includes VASP's perturbative term for the core's polarisation at N and O, which VASP finds with a GGA's potential in every method. It leaves out the frozen core's polarisation at Si and Zr. The calculation is scalar-relativistic, with no spin–orbit coupling, and so has no g shift and no orbital term. It has no vibrations either. Nuclear spins, moments and abundances are from EasySpin's table, after Stone (IAEA INDC(NDS)-0658 and 0650).", "lab_check": "For nuclei other than transition-metal guests' own, the method passed its check against 73 measured couplings of 45 centres: HSE06's median error in a coupling's size was 7%, with 65 within 30%. DD-PBE0's was 7%, r²SCAN's 10% and PBEsol's 19%. HSE06's median error in 16 measured quadrupole couplings' sizes was 8%, and 58 of 71 centres had the point group of their source's model. Signs weren't checked, and many of the measured values were read from abstracts or from others' tables. Another 8 measured centres have no finished calculation.", "known_error": "In tests in HSE06 on a few centres, the largest coupling of the atom with the most spin changed by up to 7% in a cell twice as large (5 centres, in SiC, AlN, Si₃N₄ and HfO₂), by up to 3% with a higher cutoff and finer grids (9 centres), and by under 1% when relaxed further (10). In the first two of those tests, weaker couplings changed by up to 11% and 6%. All of those were at the Γ point. For five more centres in smaller cells of InGaZnO₄, In₂O₃ and ZnO, three of them at a mean-value point, the higher cutoff and finer grids changed none by over 4%. In narrower gaps the spin reaches further, and the errors are larger: for Se⁺ in Si, in PBEsol, 512 sites on a mesh changed the nearest Si's coupling by about 20%, and a weaker one by over a factor of two. Each PAW file was tested on a few small radicals or free ions, against all-electron X2C in PySCF in the same functional, with the coupling's operator by our own code. Each isotope below has VASP's error in a for the worst test with s-like spin, and for the worst with pure p or d spin, whose a comes from polarisation alone, where there was such a test. Those errors are percentages of the all-electron HSE06 value, and a positive one lies on the side away from zero. With p or d spin, much of r²SCAN's and PBEsol's difference from HSE06 in a is this error in the core's treatment, so b and the atoms' spins compare the functionals more fairly. The field gradients weren't tested in that way. Quadrupole couplings of B, Zn, Ga, Ge and In may be somewhat off. Searching 61 defects again, with three times the random moves, found a lower state at 7 of their 183 stable charges (4%).", "definitions": "Couplings are for H = S·A·I, with the state's whole spin S, and include the sign of the isotope's magnetic moment. The isotropic part a is the contact term. The axial part b is half of the dipolar principal value of largest size, so an axial tensor has a + 2b along its axis and a − b across it. At g = 2, 28.0 MHz splits a line by 1 mT. Vzz is the electric field gradient's principal value of largest size, and η is |Vxx − Vyy|/|Vzz|. In the methods other than HSE06, b and Vzz are from the principal values whose axes lie nearest to HSE06's. An atom's spin is the net spin, in electrons, of all the space that is nearer to it than to any other atom, so a vacancy's is shared among its neighbours. The parts by angular momentum are those within its PAW sphere, which misses much of a diffuse orbital and can take in some of a neighbour's. Places are in Å from the defect's middle. They and the axes are in the Cartesian frame of the primitive cell below. A small v is a vacancy.", "notes": ["The search met a lower state, at this charge or another, in which the host had rearranged further or another defect had formed. That state wasn't taken as a start.", "A small a of Zr is rough, and wasn't used in finding the point group. The couplings were calculated with VASP's fine grid doubled. "], "structure_in_HSE06": {"in_words": "One N lies 0.64 Å from a 3-fold site of O, with 1 N at 1.36 Å, 1 Si at 1.77 Å and 2 Zr at 2.25 to 2.43 Å. One N lies 0.92 Å from a 3-fold site of O, with 1 N at 1.36 Å, 1 Si at 1.78 Å and 1 Zr at 2.16 Å. Those two atoms are 1.36 Å apart.", "atoms_as_element_x_y_z_spin": ["N 0.26 -0.52 0.36 0.24", "N -0.26 0.52 -0.36 0.60", "Si -0.88 -0.99 1.63 0.03", "Si -0.63 2.15 0.24 0.01", "Zr -0.78 -1.24 -1.50 0.01", "O -2.06 -1.18 0.55 0.03", "Zr 2.61 -1.07 0.05 0.03", "O 1.37 -1.15 -1.84 0.00", "O 0.53 2.38 1.31 0.01", "O -0.88 0.17 2.75 0.00", "O -0.70 3.13 -1.04 0.01", "O -1.93 2.18 1.20 0.01", "O 2.59 1.02 -0.33 0.00", "O 2.57 0.14 1.99 0.01", "O -0.65 -2.26 2.60 0.00"]}, "spin_on_all_atoms_by_element": {"HSE06": {"N": 0.84, "O": 0.09, "Si": 0.04, "Zr": 0.04}, "DD-PBE0": {"N": 0.84, "O": 0.08, "Si": 0.04, "Zr": 0.04}, "r²SCAN": {"N": 0.82, "O": 0.1, "Si": 0.04, "Zr": 0.04}, "PBEsol": {"N": 0.78, "O": 0.13, "Si": 0.04, "Zr": 0.05}}, "isotopes": {"¹⁴N": {"I": "1", "γ/2π_MHz/T": 3.078, "Q_barn": 0.02044, "natural_abundance_percent": 99.632, "tests_on_radicals": {"with s-like spin": {"all_electron_a_in_HSE06_MHz": 127, "VASP's_error_percent": {"HSE06": 2, "r²SCAN": 13, "PBEsol": 5}}, "with pure p spin": {"all_electron_a_in_HSE06_MHz": 26.2, "VASP's_error_percent": {"HSE06": 6, "r²SCAN": 67, "PBEsol": 22}}, "VASP's_error_in_b_in_HSE06_percent": 3}}, "²⁹Si": {"I": "1/2", "γ/2π_MHz/T": -8.465, "natural_abundance_percent": 4.6832, "tests_on_radicals": {"with s-like spin": {"all_electron_a_in_HSE06_MHz": -416, "VASP's_error_percent": {"HSE06": 1, "r²SCAN": -5, "PBEsol": 2}}, "with pure p spin": {"all_electron_a_in_HSE06_MHz": -145, "VASP's_error_percent": {"HSE06": 3, "r²SCAN": -15, "PBEsol": 8}}, "VASP's_error_in_b_in_HSE06_percent": -1}}, "⁹¹Zr": {"I": "5/2", "γ/2π_MHz/T": -3.975, "Q_barn": -0.176, "natural_abundance_percent": 11.22, "tests_on_radicals": {"with pure d spin": {"all_electron_a_in_HSE06_MHz": 241, "VASP's_error_percent": {"HSE06": 16, "r²SCAN": 58}}, "with s-like spin": {"all_electron_a_in_HSE06_MHz": -255, "VASP's_error_percent": {"HSE06": -12, "r²SCAN": -9, "PBEsol": -10}}, "VASP's_error_in_b_in_HSE06_percent": 0}}, "¹⁷O": {"I": "5/2", "γ/2π_MHz/T": -5.774, "Q_barn": -0.0256, "natural_abundance_percent": 0.038, "tests_on_radicals": {"with s-like spin": {"all_electron_a_in_HSE06_MHz": -275, "VASP's_error_percent": {"HSE06": 3, "r²SCAN": 15, "PBEsol": 6}}, "with pure p spin": {"all_electron_a_in_HSE06_MHz": -58.8, "VASP's_error_percent": {"HSE06": 5, "r²SCAN": 69, "PBEsol": 19}}, "VASP's_error_in_b_in_HSE06_percent": 2}}}, "about_the_shells": "No symmetry was imposed on the runs. The approximate point group has those of the crystal's operations that keep the nearby atoms within 0.07 Å (0.2 Å in a flexible network, if its bonds match), and the main spins and their couplings within 15%, in HSE06 or on a mesh if one was run. Spins and tensors are averaged over it, since the supercell and its k-point often have less symmetry than the defect. Where they split like nuclei by more than that, the group found is too low. A shell is the nuclei of one element that lie about as far from the defect's middle and whose principal values match within about 5% of the largest, by symmetry or by chance. Its values are their mean, and its place, neighbours and axis are those of one of them. Only the defect's own atoms, those with the most spin and the most strongly coupled are given, and none that lies nearly as close to the defect's image in the next cell. The values are for one frozen structure, whose spin can be gathered on fewer atoms than ESR finds. A real centre that hops or tunnels between like distortions shows their average, and one on another of the host's sites may differ.", "approximate_point_group": "C1", "shells": [{"nucleus": "¹⁴N", "count": 1, "role": "the defect's own and the one with the most spin in HSE06", "place_Å": "-0.26 0.52 -0.36", "neighbours": "1 N at 1.36 Å, 1 Si at 1.78 Å and 1 Zr at 2.16 Å", "spin_on_each_atom": {"HSE06": 0.596, "DD-PBE0": 0.598, "r²SCAN": 0.586, "PBEsol": 0.52}, "spin_in_its_sphere_in_HSE06": {"s": 0.017, "p": 0.392}, "isotropic_a_MHz": {"HSE06": 28.1, "DD-PBE0": 28.2, "r²SCAN": 44.0, "PBEsol": 16.7}, "core's_part_of_a_in_HSE06_MHz": -30.3, "axial_b_MHz": {"HSE06": 30.6, "DD-PBE0": 30.7, "r²SCAN": 30.7, "PBEsol": 26.1}, "principal_values_in_HSE06_MHz": [89.3, -2.98, -1.88], "axis_of_b_in_HSE06": "0.92 0.29 -0.27", "quadrupole_coupling_eQVzz/h_MHz": {"HSE06": -4.03, "DD-PBE0": -4.05, "r²SCAN": -4.05, "PBEsol": -3.64}, "η_in_HSE06": 0.42}, {"nucleus": "¹⁴N", "count": 1, "role": "the defect's own", "place_Å": "0.26 -0.52 0.36", "from_the_nearest_atom_with_the_most_spin_Å": 1.36, "neighbours": "1 N at 1.36 Å, 1 Si at 1.77 Å and 2 Zr at 2.25 to 2.43 Å", "spin_on_each_atom": {"HSE06": 0.243, "DD-PBE0": 0.242, "r²SCAN": 0.238, "PBEsol": 0.257}, "spin_in_its_sphere_in_HSE06": {"s": 0.007, "p": 0.151}, "isotropic_a_MHz": {"HSE06": 12.7, "DD-PBE0": 12.6, "r²SCAN": 19.1, "PBEsol": 11.3}, "core's_part_of_a_in_HSE06_MHz": -11.9, "axial_b_MHz": {"HSE06": 12.9, "DD-PBE0": 12.8, "r²SCAN": 12.6, "PBEsol": 12.9}, "principal_values_in_HSE06_MHz": [38.4, -0.47, 0.16], "axis_of_b_in_HSE06": "0.97 0.25 -0.04", "quadrupole_coupling_eQVzz/h_MHz": {"HSE06": 4.08, "DD-PBE0": 4.1, "r²SCAN": 4.21, "PBEsol": 3.71}, "η_in_HSE06": 0.85}, {"nucleus": "²⁹Si", "count": 1, "place_Å": "-0.88 -0.99 1.63", "from_the_nearest_atom_with_the_most_spin_Å": 2.57, "neighbours": "3 O at 1.62 Å and 1 N at 1.77 Å", "spin_on_each_atom": {"HSE06": 0.027, "DD-PBE0": 0.027, "r²SCAN": 0.027, "PBEsol": 0.026}, "spin_in_its_sphere_in_HSE06": {"s": 0.007, "p": 0.016, "d": 0.007}, "isotropic_a_MHz": {"HSE06": -64.7, "DD-PBE0": -65.0, "r²SCAN": -67.3, "PBEsol": -60.5}, "axial_b_MHz": {"HSE06": -6.86, "DD-PBE0": -6.88, "r²SCAN": -6.76, "PBEsol": -6.37}, "principal_values_in_HSE06_MHz": [-78.4, -58.2, -57.4], "axis_of_b_in_HSE06": "-0.65 -0.17 0.74"}, {"nucleus": "⁹¹Zr", "count": 1, "place_Å": "2.61 -1.07 0.05", "from_the_nearest_atom_with_the_most_spin_Å": 3.3, "neighbours": "7 O at 2.10 to 2.29 Å and 1 N at 2.43 Å", "spin_on_each_atom": {"HSE06": 0.031, "DD-PBE0": 0.03, "r²SCAN": 0.032, "PBEsol": 0.035}, "spin_in_its_sphere_in_HSE06": {"s": 0.005, "p": 0.003, "d": 0.016}, "isotropic_a_MHz": {"HSE06": -28.6, "DD-PBE0": -27.4, "r²SCAN": -25.6, "PBEsol": -27.3}, "axial_b_MHz": {"HSE06": -5.62, "DD-PBE0": -5.61, "r²SCAN": -5.62, "PBEsol": -6.24}, "principal_values_in_HSE06_MHz": [-39.8, -23.2, -22.6], "axis_of_b_in_HSE06": "0.97 -0.19 -0.14", "quadrupole_coupling_eQVzz/h_MHz": {"HSE06": -30.1, "DD-PBE0": -30.1, "r²SCAN": -29.7, "PBEsol": -29.6}, "η_in_HSE06": 0.75}, {"nucleus": "²⁹Si", "count": 1, "place_Å": "-0.63 2.15 0.24", "from_the_nearest_atom_with_the_most_spin_Å": 1.78, "neighbours": "3 O at 1.60 to 1.61 Å and 1 N at 1.78 Å", "spin_on_each_atom": {"HSE06": 0.011, "DD-PBE0": 0.011, "r²SCAN": 0.008, "PBEsol": 0.012}, "spin_in_its_sphere_in_HSE06": {"s": -0.002, "p": -0.004, "d": 0.005}, "isotropic_a_MHz": {"HSE06": 21.0, "DD-PBE0": 21.2, "r²SCAN": 22.3, "PBEsol": 16.4}, "axial_b_MHz": {"HSE06": -0.62, "DD-PBE0": -0.61, "r²SCAN": -0.58, "PBEsol": -0.72}, "principal_values_in_HSE06_MHz": [21.8, 21.5, 19.8], "axis_of_b_in_HSE06": "0.93 -0.11 -0.35"}, {"nucleus": "⁹¹Zr", "count": 1, "place_Å": "-0.78 -1.24 -1.50", "from_the_nearest_atom_with_the_most_spin_Å": 2.16, "neighbours": "6 O at 2.06 to 2.42 Å and 2 N at 2.16 to 2.25 Å", "spin_on_each_atom": {"HSE06": 0.007, "DD-PBE0": 0.007, "r²SCAN": 0.006, "PBEsol": 0.013}, "spin_in_its_sphere_in_HSE06": {"s": -0.001, "p": 0.001, "d": 0.003}, "isotropic_a_MHz": {"HSE06": 8.65, "DD-PBE0": 8.68, "r²SCAN": 7.98, "PBEsol": 7.37}, "axial_b_MHz": {"HSE06": -2.54, "DD-PBE0": -2.53, "r²SCAN": -2.53, "PBEsol": -2.97}, "principal_values_in_HSE06_MHz": [11.6, 10.8, 3.57], "axis_of_b_in_HSE06": "-0.70 0.71 0.04", "quadrupole_coupling_eQVzz/h_MHz": {"HSE06": -33.8, "DD-PBE0": -33.9, "r²SCAN": -33.6, "PBEsol": -34.3}, "η_in_HSE06": 0.52}, {"nucleus": "¹⁷O", "count": 1, "place_Å": "-2.06 -1.18 0.55", "from_the_nearest_atom_with_the_most_spin_Å": 2.64, "neighbours": "1 Si at 1.62 Å and 2 Zr at 2.09 to 2.42 Å", "spin_on_each_atom": {"HSE06": 0.027, "DD-PBE0": 0.026, "r²SCAN": 0.03, "PBEsol": 0.037}, "spin_in_its_sphere_in_HSE06": {"p": 0.021}, "isotropic_a_MHz": {"HSE06": 0.65, "DD-PBE0": 0.73, "r²SCAN": -2.03, "PBEsol": -0.01}, "core's_part_of_a_in_HSE06_MHz": 3.62, "axial_b_MHz": {"HSE06": -4.84, "DD-PBE0": -4.8, "r²SCAN": -5.24, "PBEsol": -5.92}, "principal_values_in_HSE06_MHz": [-9.02, 5.57, 5.4], "axis_of_b_in_HSE06": "-0.67 0.70 -0.23", "quadrupole_coupling_eQVzz/h_MHz": {"HSE06": -3.09, "DD-PBE0": -3.09, "r²SCAN": -2.91, "PBEsol": -2.78}, "η_in_HSE06": 0.88}, {"nucleus": "¹⁷O", "count": 1, "place_Å": "-1.93 2.18 1.20", "from_the_nearest_atom_with_the_most_spin_Å": 2.83, "neighbours": "1 Si at 1.61 Å and 2 Zr at 2.15 to 2.31 Å", "spin_on_each_atom": {"HSE06": 0.014, "DD-PBE0": 0.014, "r²SCAN": 0.018, "PBEsol": 0.019}, "spin_in_its_sphere_in_HSE06": {"s": 0.001, "p": 0.012}, "isotropic_a_MHz": {"HSE06": -3.53, "DD-PBE0": -3.53, "r²SCAN": -4.47, "PBEsol": -3.08}, "core's_part_of_a_in_HSE06_MHz": 2.05, "axial_b_MHz": {"HSE06": -2.73, "DD-PBE0": -2.71, "r²SCAN": -3.3, "PBEsol": -3.2}, "principal_values_in_HSE06_MHz": [-8.99, -0.85, -0.75], "axis_of_b_in_HSE06": "-0.27 0.84 0.47", "quadrupole_coupling_eQVzz/h_MHz": {"HSE06": -2.79, "DD-PBE0": -2.79, "r²SCAN": -2.57, "PBEsol": -2.42}, "η_in_HSE06": 0.88}], "agreement_between_methods": {"about": "Each is against HSE06. The overlap is 1 − Σ|s − s′|/Σ(|s| + |s′|) over all atoms, and is 1 where their spins are the same. The counts and the mean are over the shells above that have a principal value of 5 MHz or more in HSE06, and the mean is of the changes' sizes, in the principal value whose axis lies nearest to that of HSE06's largest. DD-PBE0 has nearly HSE06's share of exact exchange in this host, so their agreement is little test.", "DD-PBE0": {"overlap_of_the_atoms'_spins": 1.0, "shells_with_the_same_sign_of_a": "8 of 8", "same_strongest_shell": true, "mean_change_in_the_largest_principal_value_percent": 1}, "r²SCAN": {"overlap_of_the_atoms'_spins": 0.98, "shells_with_the_same_sign_of_a": "7 of 8", "same_strongest_shell": true, "mean_change_in_the_largest_principal_value_percent": 15}, "PBEsol": {"overlap_of_the_atoms'_spins": 0.92, "shells_with_the_same_sign_of_a": "7 of 8", "same_strongest_shell": false, "mean_change_in_the_largest_principal_value_percent": 12}}, "host_crystal": {"space_group": "I4_1/amd", "primitive_cell_Å": ["3.3114 3.3114 2.9940", "-3.3114 -3.3114 2.9940", "3.3114 -3.3114 -2.9940"], "supercell_matrix": [[-3, -2, -2], [2, 0, -1], [0, -1, 2]], "nearest_image_Å": 13.8}, "run_times": ["a rough start in PBEsol or PBEsol+U, an HSE06 relaxation, and the couplings in HSE06 and then in the three other methods, in VASP (180 atoms): 22,158 s on 16 vCPUs (AMD EPYC)."]}